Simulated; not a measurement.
{"series": "A free film of polar orthorhombic (Pca2₁) ZrO2 with (101) faces, 8 layers of cations thick, at its crystal's own lattice, with n × (O replaced by 2 F) on each face of the cell", "what_changes": "the number n", "about": "These values are gathered from the members' own records, and the series may have further members that aren't given here. A pair of members is compared in the methods that have both. The methods disagree on it if two put it in opposite orders, each by more than any stated margin, and it's otherwise too close to tell if one is within that margin. Signs are counted likewise. A percentage is null where the mean size is within the margin. Agreement between methods doesn't show that they're right.", "quantities": [{"quantity": "the film's energy over the compound's usual crystal, against free HF and H2O at 0 K, in meV per cation", "methods_and_checks": ["Single points, in VASP unless another code is named, on r²SCAN+rVV10 structures that the learned potential PET-MAD searched, at 0 K with static nuclei. One-shot HSE06 is HSE06's energy and levels on r²SCAN+rVV10's orbitals, without self-consistency. It hasn't been checked against measurements. A search with twice the effort, from another seed, found a lower form, by over 0.02 J/m², in 3 of 34 films with an ending or moved ions that keep their phase. The largest gain was 0.09 J/m², or 8% of their mean surface energy. The records give the forms so found, but a film with no such start may have missed as much."], "members": [{"member": "n = 1", "note": "It has left its phase, as it was cut, and its middle fits the polar orthorhombic (Pca2₁) crystal. The bare film that its change counts from is only metastable, 0.24 J/m² over one that has left the phase, in r²SCAN+rVV10.", "r²SCAN+rVV10": 186.6, "r²SCAN": 139.2, "PBEsol": 140.2, "LDA": 162.9, "one-shot HSE06": 131.1}, {"member": "n = 2", "note": "A film that we count as having left this phase is 0.26 J/m² lower in r²SCAN+rVV10. Its faces have over 11 μC/cm² of uncancelled charge. Any faces with which it leaves its phase are passed over, so its faces needn't be those that it has at other thicknesses. The bare film that its change counts from is only metastable, 0.24 J/m² over one that has left the phase, in r²SCAN+rVV10.", "r²SCAN+rVV10": 0.5, "r²SCAN": -39.2, "PBEsol": -7.1, "LDA": -19.7, "one-shot HSE06": -18.3}, {"member": "n = 3", "note": "A film that we count as having left this phase is 0.10 J/m² lower in r²SCAN+rVV10. Its faces have over 11 μC/cm² of uncancelled charge. It lies on another cut of the crystal than the one that breaks the fewest bonds, on which it ended higher or left its phase. Its cut leaves part of a rumpled layer on each face, so each of its layers here joins parts of two. Like films may lie on either cut, and a difference between them can be mainly due to that. The bare film that its change counts from lies on another cut of the crystal, so that change includes rearranging the film from one cut to the other. The bare film that its change counts from is only metastable, 0.24 J/m² over one that has left the phase, in r²SCAN+rVV10.", "r²SCAN+rVV10": -240.7, "r²SCAN": -274.2, "PBEsol": -210.3, "LDA": -252.3, "one-shot HSE06": -228.3}], "agreement": {"margin": 3.0, "all methods": {"on_each_member's_sign": {"agree": 2, "disagree": 0, "too_close_to_tell": 1}, "on_each_pair's_order": {"agree": 3, "disagree": 0}}, "r²SCAN against r²SCAN+rVV10": {"on_each_member's_sign": {"agree": 2, "disagree": 0, "too_close_to_tell": 1}, "on_each_pair's_order": {"agree": 3, "disagree": 0}, "mean_difference": -40.2, "mean_absolute_difference_as_percent_of_the_mean_size": 28.2, "mean_absolute_difference_in_changes_between_members_as_percent_of_their_mean_size": 3.3}, "PBEsol against r²SCAN+rVV10": {"on_each_member's_sign": {"agree": 2, "disagree": 0, "too_close_to_tell": 1}, "on_each_pair's_order": {"agree": 3, "disagree": 0}, "mean_difference": -7.87, "mean_absolute_difference_as_percent_of_the_mean_size": 19.7, "mean_absolute_difference_in_changes_between_members_as_percent_of_their_mean_size": 18.0}, "LDA against r²SCAN+rVV10": {"on_each_member's_sign": {"agree": 2, "disagree": 0, "too_close_to_tell": 1}, "on_each_pair's_order": {"agree": 3, "disagree": 0}, "mean_difference": -18.5, "mean_absolute_difference_as_percent_of_the_mean_size": 13.0, "mean_absolute_difference_in_changes_between_members_as_percent_of_their_mean_size": 2.8}, "one-shot HSE06 against r²SCAN+rVV10": {"on_each_member's_sign": {"agree": 2, "disagree": 0, "too_close_to_tell": 1}, "on_each_pair's_order": {"agree": 3, "disagree": 0}, "mean_difference": -20.6, "mean_absolute_difference_as_percent_of_the_mean_size": 20.3, "mean_absolute_difference_in_changes_between_members_as_percent_of_their_mean_size": 15.9}}}, {"quantity": "the film's gap, in eV", "methods_and_checks": ["Single points, in VASP unless another code is named, on r²SCAN+rVV10 structures that the learned potential PET-MAD searched, at 0 K with static nuclei. One-shot HSE06 is HSE06's energy and levels on r²SCAN+rVV10's orbitals, without self-consistency. The crystals' ionisation energies in HSE06, one-shot or self-consistent, against 9 from photoemission on oxides and GaN: 7% off on average (our mark is 10%), and 3 are too large in size; the changes between them are 71% off (mark 50%), and 24 of 27 go the right way. This missed our marks. A search with twice the effort, from another seed, found a lower form, by over 0.02 J/m², in 3 of 34 films with an ending or moved ions that keep their phase. The largest gain was 0.09 J/m², or 8% of their mean surface energy. The records give the forms so found, but a film with no such start may have missed as much. One-shot gaps are wider than self-consistent ones by 10% in TiO2, 32% in CeO2, and within 5% of them in our other compounds that had both."], "members": [{"member": "n = 1", "note": "It has left its phase, as it was cut, and its middle fits the polar orthorhombic (Pca2₁) crystal. The bare film that its change counts from is only metastable, 0.24 J/m² over one that has left the phase, in r²SCAN+rVV10.", "r²SCAN+rVV10": 4.33, "one-shot HSE06": 5.56}, {"member": "n = 2", "note": "A film that we count as having left this phase is 0.26 J/m² lower in r²SCAN+rVV10. Its faces have over 11 μC/cm² of uncancelled charge. Any faces with which it leaves its phase are passed over, so its faces needn't be those that it has at other thicknesses. The bare film that its change counts from is only metastable, 0.24 J/m² over one that has left the phase, in r²SCAN+rVV10.", "r²SCAN+rVV10": 3.48, "one-shot HSE06": 4.75}, {"member": "n = 3", "note": "A film that we count as having left this phase is 0.10 J/m² lower in r²SCAN+rVV10. Its faces have over 11 μC/cm² of uncancelled charge. It lies on another cut of the crystal than the one that breaks the fewest bonds, on which it ended higher or left its phase. Its cut leaves part of a rumpled layer on each face, so each of its layers here joins parts of two. Like films may lie on either cut, and a difference between them can be mainly due to that. The bare film that its change counts from lies on another cut of the crystal, so that change includes rearranging the film from one cut to the other. The bare film that its change counts from is only metastable, 0.24 J/m² over one that has left the phase, in r²SCAN+rVV10.", "r²SCAN+rVV10": 3.21, "one-shot HSE06": 4.46}], "agreement": {"margin": 0.05, "one-shot HSE06 against r²SCAN+rVV10": {"on_each_member's_sign": {"agree": 3, "disagree": 0}, "on_each_pair's_order": {"agree": 3, "disagree": 0}, "mean_difference": 1.25, "mean_absolute_difference_as_percent_of_the_mean_size": 34.0, "mean_absolute_difference_in_changes_between_members_as_percent_of_their_mean_size": 3.6}}}, {"quantity": "the energy of the change from the bare film, against free HF and H2O at 0 K, in eV for each (O replaced by 2 F)", "methods_and_checks": ["Single points, in VASP unless another code is named, on r²SCAN+rVV10 structures that the learned potential PET-MAD searched, at 0 K with static nuclei. One-shot HSE06 is HSE06's energy and levels on r²SCAN+rVV10's orbitals, without self-consistency. It hasn't been checked against measurements. A search with twice the effort, from another seed, found a lower form, by over 0.02 J/m², in 3 of 34 films with an ending or moved ions that keep their phase. The largest gain was 0.09 J/m², or 8% of their mean surface energy. The records give the forms so found, but a film with no such start may have missed as much."], "members": [{"member": "n = 1", "note": "It has left its phase, as it was cut, and its middle fits the polar orthorhombic (Pca2₁) crystal. The bare film that its change counts from is only metastable, 0.24 J/m² over one that has left the phase, in r²SCAN+rVV10.", "r²SCAN+rVV10": -3.746, "r²SCAN": -3.686, "PBEsol": -3.425, "LDA": -3.699, "one-shot HSE06": -3.57}, {"member": "n = 2", "note": "A film that we count as having left this phase is 0.26 J/m² lower in r²SCAN+rVV10. Its faces have over 11 μC/cm² of uncancelled charge. Any faces with which it leaves its phase are passed over, so its faces needn't be those that it has at other thicknesses. The bare film that its change counts from is only metastable, 0.24 J/m² over one that has left the phase, in r²SCAN+rVV10.", "r²SCAN+rVV10": -2.617, "r²SCAN": -2.557, "PBEsol": -2.302, "LDA": -2.58, "one-shot HSE06": -2.383}, {"member": "n = 3", "note": "A film that we count as having left this phase is 0.10 J/m² lower in r²SCAN+rVV10. Its faces have over 11 μC/cm² of uncancelled charge. It lies on another cut of the crystal than the one that breaks the fewest bonds, on which it ended higher or left its phase. Its cut leaves part of a rumpled layer on each face, so each of its layers here joins parts of two. Like films may lie on either cut, and a difference between them can be mainly due to that. The bare film that its change counts from lies on another cut of the crystal, so that change includes rearranging the film from one cut to the other. The bare film that its change counts from is only metastable, 0.24 J/m² over one that has left the phase, in r²SCAN+rVV10.", "r²SCAN+rVV10": -2.388, "r²SCAN": -2.331, "PBEsol": -2.076, "LDA": -2.34, "one-shot HSE06": -2.149}], "agreement": {"margin": 0.03, "all methods": {"on_each_member's_sign": {"agree": 3, "disagree": 0}, "on_each_pair's_order": {"agree": 3, "disagree": 0}}, "r²SCAN against r²SCAN+rVV10": {"on_each_member's_sign": {"agree": 3, "disagree": 0}, "on_each_pair's_order": {"agree": 3, "disagree": 0}, "mean_difference": 0.059, "mean_absolute_difference_as_percent_of_the_mean_size": 2.0, "mean_absolute_difference_in_changes_between_members_as_percent_of_their_mean_size": 0.2}, "PBEsol against r²SCAN+rVV10": {"on_each_member's_sign": {"agree": 3, "disagree": 0}, "on_each_pair's_order": {"agree": 3, "disagree": 0}, "mean_difference": 0.316, "mean_absolute_difference_as_percent_of_the_mean_size": 10.8, "mean_absolute_difference_in_changes_between_members_as_percent_of_their_mean_size": 0.7}, "LDA against r²SCAN+rVV10": {"on_each_member's_sign": {"agree": 3, "disagree": 0}, "on_each_pair's_order": {"agree": 3, "disagree": 0}, "mean_difference": 0.044, "mean_absolute_difference_as_percent_of_the_mean_size": 1.5, "mean_absolute_difference_in_changes_between_members_as_percent_of_their_mean_size": 0.8}, "one-shot HSE06 against r²SCAN+rVV10": {"on_each_member's_sign": {"agree": 3, "disagree": 0}, "on_each_pair's_order": {"agree": 3, "disagree": 0}, "mean_difference": 0.216, "mean_absolute_difference_as_percent_of_the_mean_size": 7.4, "mean_absolute_difference_in_changes_between_members_as_percent_of_their_mean_size": 4.6}}}, {"quantity": "the vacuum's level beside the polarisation's negative face, over that beside its positive one, in eV", "methods_and_checks": ["Single points, in VASP unless another code is named, on r²SCAN+rVV10 structures that the learned potential PET-MAD searched, at 0 K with static nuclei. One-shot HSE06 is HSE06's energy and levels on r²SCAN+rVV10's orbitals, without self-consistency. It hasn't been checked against measurements. A search with twice the effort, from another seed, found a lower form, by over 0.02 J/m², in 3 of 34 films with an ending or moved ions that keep their phase. The largest gain was 0.09 J/m², or 8% of their mean surface energy. The records give the forms so found, but a film with no such start may have missed as much."], "members": [{"member": "n = 1", "note": "It has left its phase, as it was cut, and its middle fits the polar orthorhombic (Pca2₁) crystal. The bare film that its change counts from is only metastable, 0.24 J/m² over one that has left the phase, in r²SCAN+rVV10.", "r²SCAN+rVV10": 0.0, "r²SCAN": 0.0, "PBEsol": 0.0, "LDA": 0.0}, {"member": "n = 2", "note": "A film that we count as having left this phase is 0.26 J/m² lower in r²SCAN+rVV10. Its faces have over 11 μC/cm² of uncancelled charge. Any faces with which it leaves its phase are passed over, so its faces needn't be those that it has at other thicknesses. The bare film that its change counts from is only metastable, 0.24 J/m² over one that has left the phase, in r²SCAN+rVV10.", "r²SCAN+rVV10": 2.46, "r²SCAN": 2.47, "PBEsol": 2.26, "LDA": 2.27}, {"member": "n = 3", "note": "A film that we count as having left this phase is 0.10 J/m² lower in r²SCAN+rVV10. Its faces have over 11 μC/cm² of uncancelled charge. It lies on another cut of the crystal than the one that breaks the fewest bonds, on which it ended higher or left its phase. Its cut leaves part of a rumpled layer on each face, so each of its layers here joins parts of two. Like films may lie on either cut, and a difference between them can be mainly due to that. The bare film that its change counts from lies on another cut of the crystal, so that change includes rearranging the film from one cut to the other. The bare film that its change counts from is only metastable, 0.24 J/m² over one that has left the phase, in r²SCAN+rVV10.", "r²SCAN+rVV10": 2.56, "r²SCAN": 2.56, "PBEsol": 2.35, "LDA": 2.37}], "agreement": {"margin": 0.05, "all methods": {"on_each_member's_sign": {"agree": 2, "disagree": 0, "too_close_to_tell": 1}, "on_each_pair's_order": {"agree": 3, "disagree": 0}}, "r²SCAN against r²SCAN+rVV10": {"on_each_member's_sign": {"agree": 2, "disagree": 0, "too_close_to_tell": 1}, "on_each_pair's_order": {"agree": 3, "disagree": 0}, "mean_difference": 0.00333, "mean_absolute_difference_as_percent_of_the_mean_size": 0.2, "mean_absolute_difference_in_changes_between_members_as_percent_of_their_mean_size": 0.4}, "PBEsol against r²SCAN+rVV10": {"on_each_member's_sign": {"agree": 2, "disagree": 0, "too_close_to_tell": 1}, "on_each_pair's_order": {"agree": 3, "disagree": 0}, "mean_difference": -0.137, "mean_absolute_difference_as_percent_of_the_mean_size": 8.2, "mean_absolute_difference_in_changes_between_members_as_percent_of_their_mean_size": 8.2}, "LDA against r²SCAN+rVV10": {"on_each_member's_sign": {"agree": 2, "disagree": 0, "too_close_to_tell": 1}, "on_each_pair's_order": {"agree": 3, "disagree": 0}, "mean_difference": -0.127, "mean_absolute_difference_as_percent_of_the_mean_size": 7.6, "mean_absolute_difference_in_changes_between_members_as_percent_of_their_mean_size": 7.4}}}, {"quantity": "the polar shift in the film's middle, as a percentage of the crystal's", "methods_and_checks": ["Single points, in VASP unless another code is named, on r²SCAN+rVV10 structures that the learned potential PET-MAD searched, at 0 K with static nuclei. One-shot HSE06 is HSE06's energy and levels on r²SCAN+rVV10's orbitals, without self-consistency. It hasn't been checked against measurements. A search with twice the effort, from another seed, found a lower form, by over 0.02 J/m², in 3 of 34 films with an ending or moved ions that keep their phase. The largest gain was 0.09 J/m², or 8% of their mean surface energy. The records give the forms so found, but a film with no such start may have missed as much."], "members": [{"member": "n = 1", "note": "It has left its phase, as it was cut, and its middle fits the polar orthorhombic (Pca2₁) crystal. The bare film that its change counts from is only metastable, 0.24 J/m² over one that has left the phase, in r²SCAN+rVV10."}, {"member": "n = 2", "note": "A film that we count as having left this phase is 0.26 J/m² lower in r²SCAN+rVV10. Its faces have over 11 μC/cm² of uncancelled charge. Any faces with which it leaves its phase are passed over, so its faces needn't be those that it has at other thicknesses. The bare film that its change counts from is only metastable, 0.24 J/m² over one that has left the phase, in r²SCAN+rVV10.", "r²SCAN+rVV10": 54.0}, {"member": "n = 3", "note": "A film that we count as having left this phase is 0.10 J/m² lower in r²SCAN+rVV10. Its faces have over 11 μC/cm² of uncancelled charge. It lies on another cut of the crystal than the one that breaks the fewest bonds, on which it ended higher or left its phase. Its cut leaves part of a rumpled layer on each face, so each of its layers here joins parts of two. Like films may lie on either cut, and a difference between them can be mainly due to that. The bare film that its change counts from lies on another cut of the crystal, so that change includes rearranging the film from one cut to the other. The bare film that its change counts from is only metastable, 0.24 J/m² over one that has left the phase, in r²SCAN+rVV10.", "r²SCAN+rVV10": 55.0}]}]}